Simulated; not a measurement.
{"formula": "Mg2HfAl5", "space_group": "I4/mmm", "property": "optical response and colour of a metal", "method": {"name": "r²SCAN", "program": "dft", "known_error": "In our tests on 21 metals, its reflectance near 633 nm missed the measured one by 4 percentage points in the median, but by 19 to 28 in copper, TiN and AuAl₂, and in an earlier test by 38 in VN."}, "notes": ["The spectrum is that of independent particles, without local fields or spin–orbit coupling. The free electrons' damping isn't calculated, but taken as 0.1 eV. The transitions between bands are smeared by 0.1 eV, and their lifetimes, which would smooth peaks and dips, are left out.", "A reflectance is a flat surface's at normal incidence, and the colour is that of its mirror reflection in daylight. They and ε are means over polarisations. The film is free-standing and has that mean ε, and the sunlight is AM1.5G. The sphere is far smaller than the wavelength, and a value for a range is a mean over photon energy.", "The lowest plasmon is taken as the first energy at which ε₁ rises through zero with an ε₂ under 2, or under 5 if that zero is sharp. The strongest peak of energy loss can lie far higher. Over 8 eV ε₁ often grazes zero, so the plasmon can be many eV wide, and another zero could have counted. Its energy hasn't been tested against measurement."], "structure": {"cell": {"a": 4.017, "c": 17.539}, "sites": [["Mg", "4e", 0, 0, 0.2504], ["Hf", "2a", 0, 0, 0], ["Al", "2b", 0, 0, 0.5], ["Al", "8g", 0, 0.5, 0.1209]], "relaxed_in": "r²SCAN", "starting_structure": "a calculated one from the Alexandria database"}, "values": {"unscreened_plasma_energy_of_free_electrons_eV": 5.0, "least_unscreened_plasma_energy_over_polarisations_eV": 4.87, "polarisation_of_plasmon_and_onset": "none, as they are those of the mean ε", "lowest_plasmon_eV": 15.34, "interband_onset_eV": null, "reflectance_percent": {"450 nm": 66, "550 nm": 65, "633 nm": 66, "650 nm": 66}, "permittivity_at_633_nm": {"ε1": -6.2, "ε2": 37}, "interband_ε2": {"0.5 eV": 60, "0.75 eV": 43, "1 eV": 38, "1.25 eV": 45, "1.5 eV": 48, "2 eV": 36, "3 eV": 25, "5 eV": 5.1}, "plasmonic_quality_−ε1/ε2_at_633_nm": 0.17, "colour_CIELAB": {"L*": 85, "a*": 1, "b*": -1, "C*": 1}, "sunlight_absorbed_by_an_opaque_piece_percent": 34, "daylight_through_a_10_nm_film_percent": 12, "width_of_hyperbolic_range_eV": 0.0, "absorption_of_a_small_sphere_in_water_um2_per_um3": {"400 to 700 nm": 8.4, "700 to 1350 nm": 3.1}, "mean_interband_ε2_from_800_to_2500_nm": 45}, "ground_state": {"method": "r²SCAN", "program": "dft", "energy_above_hull_meV_per_atom": 46, "magnetic_order": "none"}, "notes_on_the_results": {"notes": ["The free electrons' plasma energy is 5.00 eV (5.1 across c and 4.9 along c). The mean ε₁ first rises through zero at 0.92 eV, but with an ε₂ of 40 that is too damped to count as a plasmon. The lowest zero that is sharp, or has little loss, is the plasmon at 15.34 eV.", "Up to 8 eV, the mean ε₂ of the transitions between bands has a local peak of 48 at 1.4 eV. It is already over 1 at 0.3 eV, the lowest energy that is looked at, so no onset is given. A clear window, in which it stays under 1 just above the plasmon, is looked for only where the plasmon lies under 5 eV.", "The absorption of a small sphere of it in water has no strong, clear peak between 0.5 and 5 eV, but rises to 56 μm² per μm³ by 5 eV. The sphere's plasmon needs ε₁ near −3.5 and a small ε₂.", "From 1.47 eV to 1.77 eV, ε₁ is negative for one polarisation and positive for another, and that is the widest of several such stretches. But to count as hyperbolic it has to be larger in size than ε₂ in both, and no such range is 0.05 eV wide. Within that stretch it comes nearest at 1.53 eV, where ε is 4.7 + 44i across c and −6.0 + 56i along c."]}, "run_times": {"this_property": ["r²SCAN single point with independent-particle optics (8 atoms, 512 k-points, 81 bands, k·p interpolation between the k-points): 42 s on 4 vCPUs (AMD EPYC)."]}}